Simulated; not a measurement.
{"subject": "Diffusion of one W adatom on bare CoSi₂(111), ending in a Si–Co–Si trilayer", "series": ["Adatoms on bare CoSi₂(111), ending in a Si–Co–Si trilayer, in which the adatom changes", "W adatoms on bare faces of compounds and semiconductors, in which the substrate changes"], "substrate": "The cell has Co₂₇Si₅₄ and one adatom, in 11.26 × 11.26 Å at 120°, and is 23.1 Å high. The slab was cut from the bulk crystal, with 3 Si–Co–Si trilayers. The lowest is held at the bulk's places. Its lattice constants are r²SCAN+rVV10's. The clean slab was relaxed in each semilocal method, also from one random shake, which found nothing lower by over 0.02 eV.", "method": {"r²SCAN+rVV10": "Plane-wave PAW in the DFT code, with a cutoff of 510 eV (the middle of a smooth one), 3 × 3 k-points centred on Γ, Gaussian smearing of 0.15 eV extrapolated to zero, and a dipole correction. Spin is collinear, with a free moment. Each site and saddle is converged to 0.03 eV/Å on DFT's own forces, and each saddle's DFT curvature along its path is negative or nearly zero, unless a doubt says otherwise. Forces had an SCF tolerance of 1e-6 eV an atom, which is looser than the default. Each energy had the default, and the program's search for lower electronic states.", "rev-vdW-DF2": "Converged in the same way in the same cell, with a cutoff of 420 eV. Its points began at r²SCAN+rVV10's, and it had no search of its own for other sites or paths.", "RPBE": "Converged in the same way in the same cell, with a cutoff of 420 eV. Its points began at r²SCAN+rVV10's, and it had no search of its own for other sites or paths.", "search": "The learned potential PET-OMat-S v1.0.0, corrected to this case's 15 r²SCAN+rVV10 points, proposed the structures. From 7 unlike places it found 2 sites and traced 2 paths between sites. Exchange with the surface's atoms isn't covered. Every energy here is DFT's, but which sites a saddle joins, and the stability of each point in other directions, rest on that corrected potential.", "left_out": "The energies have no zero-point or thermal part, and no spin–orbit coupling. The cell is neutral, and the surface has no defects but those named."}, "known_errors": ["Against 87 measured barriers on flat faces, mostly of metals, r²SCAN+rVV10's median error is 26% (0.08 eV), more often too high than too low, which misses our mark of 20%. Between cases that share an adatom or a substrate and differ by over 0.1 eV, it has the right order in 169 of 186 pairs, with a mean error of 47% of the mean difference. The measurements have errors too, and those of different laboratories sometimes differ severalfold. Only 9 of them aren't on metals (Ge(001), Si(001), TiO2(110), graphene), and there the median error is 31% (0.09 eV), or 26% in PBEsol.", "Against 26 measured adsorption energies of metal atoms, nearly all on metals, r²SCAN+rVV10's median error is 26% (0.53 eV; always guessing the measured median gives 15%), and it binds too strongly in 21. That misses our mark of 10%.", "A harder search from other starts, begun on another potential, was made for 19 random cases of this sort (4 slower ones, on the less symmetric faces above all, had not ended, and may do worse). It changed 1 of 18 barriers by over 0.03 eV (+0.12 eV), and 3 more had a value in only one of the searches. Rearranged structures are only met by chance, and it met one over 0.1 eV below the usual search's lowest in 4 of those cases. In one its lowest site was 0.1 eV (3%) lower.", "Thicker or wider slabs of this sort weren't tried with an adatom."], "meanings": "An adsorption energy is from the clean slab and the free atom, and is negative where the atom binds. A barrier for hopping is the highest saddle on the lowest route that was found from the adatom's lowest site to a copy of it, less that site's energy. A structure counts as rearranged, and not as a site, if an atom of the slab has left its place, or if the adatom lies over 2 Å below where it would touch the slab from above (by covalent radii).", "energies_eV": {"barrier for hopping, in the easiest direction": {"r²SCAN+rVV10": 2.979, "rev-vdW-DF2": 2.731, "RPBE": 2.757}, "adsorption energy": {"r²SCAN+rVV10": -7.735, "rev-vdW-DF2": -7.817, "RPBE": -6.869}}, "agreement_between_methods": ["The barrier for hopping spans 0.248 eV among these 3 methods, or 9% of their mean size.", "The adsorption energy spans 0.948 eV among these 3 methods, or 13% of their mean size.", "They agree on the sign of each energy that more than one of them gives."], "rates_per_second": {"about": "At 25, 100, 250 and 400 °C, for crossing one copy of that saddle from the site that its barrier counts from, by transition-state theory with no tunnelling or recrossing. Every method takes r²SCAN+rVV10's prefactors, which treat the adatom alone, on a held slab, as a quantum harmonic oscillator. The prefactors haven't been checked against measurements, and an error of 0.1 eV in a barrier changes a rate 49-fold at 25 °C and 5.6-fold at 400 °C.", "hopping, in the easiest direction": {"prefactor": "6.0e12, 5.9e12, 5.9e12, 5.8e12 (from vibrations of 4.6, 4.6 and 5.0 THz at the site, and 3.7 and 5.0 THz across the saddle)", "r²SCAN+rVV10": "2.6e-38, 3.5e-28, 1.2e-16, 2.9e-10", "rev-vdW-DF2": "4.1e-34, 7.7e-25, 2.9e-14, 2.1e-8", "RPBE": "1.5e-34, 3.4e-25, 1.6e-14, 1.3e-8", "fastest_over_slowest": "1.6e4, 2.2e3, 2.4e2, 72"}}, "routes_in_r²SCAN+rVV10": {"barrier for hopping, in the easiest direction": "Routes of this height span the whole plane. On the corrected potential one of them has 2 moves, of 2.2 and 2.2 Å, and advances by (1.9, -3.2) Å."}, "sites_and_saddles_in_r²SCAN+rVV10": {"lowest site": {"nearest_neighbours_A": "1 Si at 2.37, 3 Si at 2.45, 3 Co at 2.51", "height_over_the_clean_slab's_outermost_atom_A": 0.74, "most_displaced_atom_of_the_slab": "Si, by 0.33 Å", "adatom's_Bader_charge_e": 0.28, "adatom's_Hirshfeld_moment_muB": 0.0, "change_in_the_work_function_eV": -0.55, "atoms_around_the_adatom_A": "W 0.00 0.00 0.00; Si 0.00 0.00 -2.37; Si -2.07 1.20 -0.50; Si 2.07 1.20 -0.50; Si 0.00 -2.39 -0.50; Co 0.00 2.13 -1.32; Co 1.84 -1.06 -1.32; Co -1.84 -1.06 -1.32"}, "saddle of the hop": {"energy_over_the_lowest_site_eV": 2.979, "nearest_neighbours_A": "1 Co at 2.16, 2 Si at 2.43", "height_over_the_clean_slab's_outermost_atom_A": 1.3, "most_displaced_atom_of_the_slab": "Si, by 0.14 Å", "adatom's_Bader_charge_e": 0.23, "adatom's_Hirshfeld_moment_muB": 1.4, "cell's_moment_muB": 1.25, "change_in_the_work_function_eV": -0.77, "adatom's_rough_share_of_the_motion_along_the_path": 0.81, "atoms_around_the_adatom_A": "W 0.00 0.00 0.00; Co 0.00 0.70 -2.04; Si 2.01 -0.47 -1.28; Si -2.02 -0.47 -1.28; Si 0.00 2.84 -1.21; Si 0.00 -1.52 -2.81; Co 1.83 -2.61 -1.96; Co -1.84 -2.61 -1.96; Si 1.89 1.75 -2.80; Si -1.89 1.75 -2.80; Si 0.00 -3.77 -1.33"}, "other site 1": {"energy_over_the_lowest_site_eV": 2.628, "nearest_neighbours_A": "1 Co at 2.12", "height_over_the_clean_slab's_outermost_atom_A": 1.23, "most_displaced_atom_of_the_slab": "Si, by 0.24 Å", "adatom's_Bader_charge_e": 0.21, "adatom's_Hirshfeld_moment_muB": 0.0, "change_in_the_work_function_eV": -0.87, "atoms_around_the_adatom_A": "W 0.00 0.00 0.00; Co 0.00 0.00 -2.12; Si 1.91 -1.11 -1.16; Si 0.00 2.21 -1.16; Si -1.91 -1.11 -1.15; Si 1.90 1.10 -2.74; Si 0.00 -2.19 -2.74; Si -1.90 1.10 -2.74; Co 1.87 3.23 -1.91; Co 3.74 0.00 -1.91; Co -1.87 3.23 -1.91; Co -3.74 0.00 -1.91; Co -1.86 -3.24 -1.91; Co 1.86 -3.24 -1.91"}}, "clean_surface": {"work_function_eV": {"r²SCAN+rVV10": 5.36, "rev-vdW-DF2": 5.28, "RPBE": 5.04}}, "free_atom": {"moment_muB": {"r²SCAN+rVV10": 6.0, "rev-vdW-DF2": 6.0, "RPBE": 6.0}, "note": "Each is that method's lowest state, while the real atom has 4 unpaired electrons (by ASE's table)."}, "run_times": ["r²SCAN+rVV10 relaxation of a clean slab (81 atoms): 831 s on 16 vCPUs (AMD EPYC).", "search for sites and paths on the learned potential PET-OMat-S v1.0.0 (82 atoms): 116 s on 8 vCPUs (AMD EPYC).", "r²SCAN+rVV10 single points that steer the search in the DFT code, 3 runs (82 atoms): 104 to 347 s each on 16 vCPUs (AMD EPYC, Intel Xeon).", "search for sites and paths on the learned potential PET-OMat-S v1.0.0, corrected to the DFT points so far, 3 runs (82 atoms): 83 to 121 s each on 8 vCPUs (AMD EPYC, Intel Xeon).", "r²SCAN+rVV10 points that settle a minimum, and its search for lower states, in the DFT code, 2 runs (82 atoms): 481 to 507 s each on 16 vCPUs (AMD EPYC).", "r²SCAN+rVV10 points that settle a saddle, and its search for lower states, in the DFT code (82 atoms): 604 s on 16 vCPUs (Intel Xeon).", "r²SCAN+rVV10 single point of a clean slab, with the search for lower states, in the DFT code (81 atoms): 349 s on 16 vCPUs (AMD EPYC).", "r²SCAN+rVV10 states of a free atom in the DFT code (1 atoms): 32 s on 8 vCPUs (AMD EPYC).", "r²SCAN+rVV10 single points for the adatom's vibrations in the DFT code, 2 runs (82 atoms): 402 to 617 s each on 16 vCPUs (Intel Xeon).", "rev-vdW-DF2 relaxation of a clean slab, 2 runs (81 atoms): 42 to 301 s each on 16 vCPUs (AMD EPYC).", "rev-vdW-DF2 single point of a clean slab, with the search for lower states, in the DFT code (81 atoms): 312 s on 16 vCPUs (AMD EPYC).", "rev-vdW-DF2 states of a free atom in the DFT code (1 atoms): 30 s on 8 vCPUs (AMD EPYC).", "rev-vdW-DF2 points that settle a minimum, and its search for lower states, in the DFT code (82 atoms): 675 s on 16 vCPUs (Intel Xeon).", "rev-vdW-DF2 points that settle a saddle, and its search for lower states, in the DFT code (82 atoms): 515 s on 16 vCPUs (Intel Xeon).", "RPBE relaxation of a clean slab, 2 runs (81 atoms): 31 to 265 s each on 16 vCPUs (AMD EPYC, Intel Xeon).", "RPBE single point of a clean slab, with the search for lower states, in the DFT code (81 atoms): 216 s on 16 vCPUs (AMD EPYC).", "RPBE states of a free atom in the DFT code (1 atoms): 13 s on 8 vCPUs (AMD EPYC).", "RPBE points that settle a minimum, and its search for lower states, in the DFT code (82 atoms): 271 s on 16 vCPUs (Intel Xeon).", "RPBE points that settle a saddle, and its search for lower states, in the DFT code (82 atoms): 290 s on 16 vCPUs (AMD EPYC)."]}